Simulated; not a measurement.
{"formula": "BaRh(BO3)2", "space_group": "R-3", "property": "orbital make-up of the electronic states", "method": {"name": "r²SCAN, with Löwdin's projections of the states", "program": "our DFT code", "known_error": "In our tests on 61 crystals, our DFT code and VASP agreed within 0.05 eV on a centre and 1 point on a share nine times in ten, but another choice of orbitals often changes a share by 10 to 60% of itself, and typically moves a centre by 0.1 eV, or by 0.3 for an early metal's d and 0.7 for a metal's p."}, "notes": ["Our DFT code projects the states on free atoms' orbitals, made orthogonal by Löwdin's method, and our own script averages over energy, so counts and shares are approximate.", "A shell's centre is the mean energy of the middle 80% of its filled states, over all its element's atoms, and its marks are the means around their 10% and 90% points. Its count includes its share of the bonds, so a formally empty shell has one too.", "What a shell has below the lowest energy that is counted, as in the 2s bands of N, O and F, is left out, so its count can be short.", "Energies are from the valence-band top, and states are counted down to −12 eV, or −17 for Ba 5p. A shell may have gaps between its marks, so its centre is a mean and needn't be a level. Weight in a distant band can pull a mark far out, and the centre too.", "The shares of the highest filled and the lowest empty state are means over any states that are degenerate with them. Those within 0.3 eV can differ, since a flatter band nearby can outweigh that state.", "The rest of the states lies in shells that aren't named, such as most elements' outer s, or in no orbital, as between the atoms. Most metals' empty p shells aren't projected on, so their neighbours' counts and shares take in part of that weight.", "The empty d shell of Ba is projected on for the shares, and not for the counts.", "The d shell of Ba is wide enough to take in part of the neighbours' states, so its weight in the filled states can be too high.", "These states are calculated without spin–orbit coupling, which would split Ba 5p.", "The remaining notes are on the crystal's structure and ground state.", "r²SCAN can choose the wrong magnetic order, or give one to a crystal that really has none."], "caution": "The crystal's structure or ground state is in some doubt; see the notes after the results.", "values": {"filled_shells": {"Ba 5p": {"electrons_per_atom": 5.9, "centre_eV": -11.17, "lower_mark_eV": -11.3, "upper_mark_eV": -9.8}, "Rh 4d": {"electrons_per_atom": 6.9, "centre_eV": -3.12, "lower_mark_eV": -7.1, "upper_mark_eV": -0.3}, "B 2p": {"electrons_per_atom": 1.0, "centre_eV": -5.33, "lower_mark_eV": -7.1, "upper_mark_eV": -2.5}, "O 2p": {"electrons_per_atom": 5.0, "centre_eV": -3.81, "lower_mark_eV": -7.1, "upper_mark_eV": -1.3}}, "shares_within_0.3_eV_of_the_valence_band_top_percent": {"Rh 4d": 52, "O 2p": 43, "Ba 5d": 1, "B 2p": 1, "the rest": 3}, "shares_within_0.3_eV_of_the_conduction_band_bottom_percent": {"Rh 4d": 60, "O 2p": 35, "B 2p": 2, "Ba 5d": 1, "the rest": 2}, "shares_of_the_highest_filled_state_percent": {"Rh 4d": 51, "O 2p": 47, "the rest": 2}, "shares_of_the_lowest_empty_state_percent": {"Rh 4d": 64, "O 2p": 27, "Ba 5d": 4, "B 2p": 2, "the rest": 2}}, "structure": {"cell": {"a": 4.943, "c": 17.58}, "sites": [["Ba", "3a", 0, 0, 0], ["Rh", "3b", 0, 0, 0.5], ["B", "6c", 0, 0, 0.2264], ["O", "18f", 0.0306, 0.4253, 0.899]], "relaxed_in": "r²SCAN", "starting_structure": "a calculated one from the Alexandria database"}, "ground_state": {"method": "r²SCAN", "program": "our DFT code", "energy_above_hull_meV_per_atom": 94, "magnetic_order": "antiferromagnetic"}, "notes_on_the_results": {"notes": ["The highest energy at which Ba 5p holds most of the states is −10.99 eV, and the next band begins 2.70 eV above that.", "The remaining notes are on the crystal's structure and ground state.", "A distortion to a lower symmetry strains the crystal by up to 2.3% and shifts atoms by up to 0.07 Å, which is averaged out in the structure that is given.", "Without a U, the gap in r²SCAN of a compound with moments on an open d shell can be several times too narrow.", "The ground state leaves out spin–orbit coupling, which is strong on Rh, and can change or remove the moments, and with them the order and any gap."]}, "run_times": {"this_property": ["Our DFT code, r²SCAN single point with density of states, 2 runs (20 atoms, 120 k-points, 693-point k-mesh for the density of states, spin-polarised): 67 to 71 s each on 16 vCPUs (AMD EPYC).", "Of these, the runs added for the analysis of the shells (methods run: r²SCAN) used 18 vCPU-minutes.", "Of these, the runs added for the analysis of the band edges (methods run: r²SCAN) used 19 vCPU-minutes.", "A calculation may also rest on runs that weren't added for it."]}}